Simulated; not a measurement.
{"fragment": "AlHCp", "formula": "AlC5H6", "abbreviations": {"Cp": "cyclopentadienyl, C5H5"}, "face": "IrAl(110)", "about": "Part of a network of reactions for the thermal atomic layer deposition of IrAl on itself. The slab was cut from the crystal at rev-vdW-DF2's lattice (a = 3.006 Å), and is 6.5 Å thick, with its lowest 50% of atoms held and Al and Ir outermost. In rev-vdW-DF2 it had the lowest surface energy, by only 1 to 3%, of 8 endings of 5 low-index faces that aren't polar, each in its smallest cell, at chemical potentials midway between those of the film's equilibria with its two neighbouring solids. In rev-vdW-DF2's tests of this slab with Cl, CO and an adatom, a finer k-mesh than the energies' moved an energy of adsorption by up to 0.04 eV (2.2%), a wider cell (where the site was the same) by 0.02 eV (1.0%), and more held layers by 0.08 eV (4.1%), where the percentages are of those energies' mean size.", "method": "Plane-wave PAW DFT. rev-vdW-DF2 made the structures and vibrations, from starts that learned potentials proposed, and r²SCAN+rVV10, optB88-vdW and RPBE are single points on those structures. optB88-vdW is close kin to rev-vdW-DF2, so their agreement shows little, and RPBE has no dispersion, so it binds large fragments too weakly. A star marks what is adsorbed. Each fragment is alone in its cell on a clean face, where a film that grows is crowded and rough. Energies are electronic, with no zero-point energy unless they say so. The slab is Al32Ir32, with its lowest 32 atoms held, in a cell of 1.02 nm² by 25 Å, with a dipole correction. Its k-mesh is 2×2 shifted for structures and 3×3 for energies, which are extrapolated from a Gaussian smearing of 0.2 eV. Each energy had a search for lower electronic states. rev-vdW-DF2's also tested for a magnet, and the other methods have spin only where it found one. Free molecules and solids were relaxed in rev-vdW-DF2 too, in cells and meshes of their own, and each method has one cutoff for them and the slab. Atoms count as bonded within 1.22 times the sum of their covalent radii plus 0.1 Å, and hollows of different stacking aren't told apart. Wavenumbers are with the slab held still, so by the reduced mass the stretch of a bond to one of its atoms is too low, by up to about half where that atom is much the lighter.", "search": "The learned potential PET-MAD relaxed 112 starts, which were made by docking it at random sites. It then tried 96 changes to the lowest. Another learned potential relaxed 144 more starts. DFT relaxed 2 of the proposed structures.", "known_errors": ["Against 9 binding energies of H, O and small molecules on Ru, Rh and Ir, derived from measurements, the mean absolute error was 0.33 eV (29% of the mean size) in rev-vdW-DF2, 0.49 (43%) in r²SCAN+rVV10, 0.33 (29%) in optB88-vdW and 0.29 (25%) in RPBE. In rev-vdW-DF2, all of them were too strong. RPBE's error is mostly that of NH₃ and two alkanes, which it binds too weakly or not at all. In rev-vdW-DF2, 7 differences between them of over 0.2 eV (0.61 on average) were 25% off, and 100% had the right sign. So rev-vdW-DF2 missed our pass mark (0.2 eV and 25%, with differences under 50% off and 85% right in sign). Trends between faces are barely tested. No measured case had a halogen, a precursor or a large ligand, or was on Mo or a compound.", "In all 26 whole reactions that were checked against tabulated enthalpies (of metal halides, carbonyls and RuO₄), all four methods put the way from the gaseous precursor to the film too far uphill, by a mean 1.6 to 1.9 eV a molecule (47% to 57% of the mean size). Their spread doesn't show this error, and how it's shared among the steps is unknown.", "A random 75 early fragments were searched again, about three times as hard and from another seed. In rev-vdW-DF2 that found a state over 0.1 eV lower (3% of a mean formation energy) in 6 of them, by at most 0.8 eV. The larger ones among them had had about 50 to 65 starts on PET-MAD, where later ones have 112."], "first_starts_that_became_something_else_on_PET-MAD": {"Al(Cp)* + H*": 70, "AlH* + cyclo[CCHCHCHCH]* + H*": 1}, "formation_energy_eV": {"reaction": "Al(solid) + 5 CH4(g) → AlH(Cp)* + 7 H2(g)", "rev-vdW-DF2": 3.13, "r²SCAN+rVV10": 3.44, "optB88-vdW": 3.27, "RPBE": 5.1, "range": "1.97 eV, 53% of their mean size (0.31 eV without RPBE)", "signs": "agree"}, "in_rev-vdW-DF2": {"bonded": "Al to 2 Al and 2 Ir; C to 1 Ir (×4); C to 1 Al", "bonds_to_the_slab_Å": {"Al1–Ir(s)": [2.54, 2.54], "Al1–Al(s)": [2.57, 3.11], "C2–Ir(s)": [2.22], "C4–Ir(s)": [2.22], "C6–Al(s)": [2.27], "C8–Ir(s)": [2.22], "C10–Ir(s)": [2.23]}, "own_bonds_Å": {"C2–C4": 1.45, "Al1–C6": 2.22, "C4–C6": 1.52, "C6–C8": 1.52, "C2–C10": 1.5, "C8–C10": 1.45, "Al1–H12": 1.59}, "bader_charge_e": 0.3, "bader_charges_e": {"Al1": 2.04, "C2": -0.15, "C4": -0.13, "C6": -0.69, "C8": -0.13, "C10": -0.15}, "work_function_eV": {"clean": 5.22, "with_it": 4.54}, "d_band_centre_of_the_bonded_atoms_when_clean_eV": -1.69, "largest_move_of_a_slab_atom_Å": 0.17, "wavenumbers_cm-1": "150 151 167 235 242 289 332 386 390 432 520 583 611 739 749 853 860 866 915 922 956 965 991 1031 1036 1156 1215 1255 1299 1325 1845 2874 3053 3057 3064 3071", "poses_and_their_eV_above_it_on_the_structures_mesh": [["Al to 2 Al and 2 Ir; C to 1 Ir (×4); C to 1 Al", 0.0], ["Al to 2 Al and 2 Ir; H to 1 Al", 0.83]], "structure_Å": "Al1 0.00 0.00 1.80; C2 4.10 -1.97 1.92; H3 5.08 -1.98 2.41; C4 3.23 -0.82 1.95; H5 3.56 0.11 2.43; C6 1.79 -1.26 2.15; H7 1.50 -1.06 3.20; C8 1.86 -2.77 1.95; H9 1.10 -3.39 2.43; C10 3.24 -3.20 1.92; H11 3.59 -4.11 2.41; H12 -0.49 0.34 3.28; Al(s) -2.05 1.45 -0.03; Al(s) 1.43 -1.01 -0.08; Ir(s) 0.57 1.46 -0.20; Ir(s) -1.19 -1.02 -0.20; Ir(s) 4.04 -1.05 -0.11; Ir(s) 2.34 -3.45 -0.10"}, "notes_on_the_results": {"doubts": ["It has a ring that lies on the slab, and holds its Al by only one carbon, so it's well on the way to splitting."]}, "run_times": ["a search for a fragment's poses with the learned potential PET-MAD (76 atoms): 1,025 s on 16 vCPUs (Intel Xeon).", "relaxations with a learned potential, and not DFT (76 atoms): 18 s on one shared H100.", "rev-vdW-DF2 relaxation of a slab, 3 runs (64 to 76 atoms): 18 to 146 s each on 16 vCPUs (AMD EPYC, Intel Xeon).", "rev-vdW-DF2 single point on a slab, with a search for lower electronic states, 3 runs (64 to 76 atoms): 13 to 275 s each on 16 vCPUs (AMD EPYC).", "r²SCAN+rVV10 single point on a slab, with a search for lower electronic states, 2 runs (64 to 76 atoms): 79 to 293 s each on 16 vCPUs (AMD EPYC, Intel Xeon).", "optB88-vdW single point on a slab, with a search for lower electronic states, 2 runs (64 to 76 atoms): 30 to 39 s each on 16 vCPUs (AMD EPYC).", "RPBE single point on a slab, with a search for lower electronic states, 2 runs (64 to 76 atoms): 19 to 45 s each on 16 vCPUs (AMD EPYC, Intel Xeon).", "rev-vdW-DF2 force constants of an adsorbate by finite differences in the DFT code, 2 runs (76 atoms): 403 to 1,179 s each on 16 vCPUs (AMD EPYC, Intel Xeon)."]}